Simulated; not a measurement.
{"material": "amorphous Si₀.₇Y₀.₃O₁.₈₅ on InGaAs₂", "family": "amorphous insulators on silicon, germanium and other cubic channels", "design": {"channel": "InGaAs2", "host": "Si", "guest": "Y", "share": 0.3, "nitrogen": 0}, "what": "one cell of amorphous Si₀.₇Y₀.₃O₁.₈₅", "formula": "Y12O74Si28", "method": "Quenched from the melt with the learned potential PET-MAD, which also gave the vibrations, and relaxed with its cell in r²SCAN (our DFT code). The gap with vibrations is from one snapshot, so its difference from the gap at rest is noisy. A gap is at Γ. It passes over one filled level for every 20 anions, and up to as many empty ones that are spread over fewer than ten atoms. The optical permittivity is from r²SCAN in VASP.", "check_against_measurements": {"summary": "This method failed its check, against internal photoemission from one group on 12 channels and photoemission from seven groups on silicon. Between channels, a change in the insulator's conduction edge over the channel's valence edge was 0.68 eV off (root mean square), where 0.5 was allowed and predicting no change gives 0.70. A change of insulator was 0.69 eV off for electrons, against 0.64, and 0.87 for holes, against 0.92. Without silica, both were about twice as far off as predicting no change. Against internal photoemission, the conduction edges of insulators other than silica lay 0.5 eV too low on silicon, on average, and 0.5 eV too high on germanium. Barriers for holes were 0.7 eV too high on average, and Al₂O₃'s and HfO₂'s on silicon 0.9 to 2.3 eV too high. Nine of the alloy channels weren't compared, SiGe among them. The channel's gap, which the barrier for electrons subtracts, is unchecked, as are the density, the permittivity and the bonds.", "properties": {}}, "caveats": ["By our own rule, a cell is partly crystallised if its cations' strongest Bragg peak is over half a perfect crystal's. Glassy ones have 0.15 to 0.4 of it, and some lie between.", "The hybrid's gaps of these glasses can miss those of real films by about 2 eV either way. Silica's is 9.9 eV against a measured 8.9 (Afanas'ev and Stesmans, 2000)."], "quench_ps": 13.8, "partly_crystallised": false, "density_g_cm3": 3.095, "optical_permittivity_zz": 2.581, "gap_ev": {"r2scan": 4.826, "hse06": 5.94, "dielectric_dependent_pbe0": 8.024, "dielectric_dependent_pbe0_with_vibrations": 7.589}, "cations": {"Si": {"anions_around": 4.036, "median_bond_angstrom": 1.629}, "Y": {"anions_around": 6.167, "median_bond_angstrom": 2.296}}, "largest_force_left_ev_angstrom": 0.025, "structure_from_learned_potential": {"lattice_angstrom": [[11.78, 0.0, 0.0], [0.0, 11.78, 0.0], [0.0, 0.0, 11.78]], "sites_fractional": [["O", 0.6633, 0.0199, 0.2225], ["Si", 0.398, 0.8661, 0.1306], ["O", 0.0887, 0.6269, 0.1188], ["O", 0.7774, 0.577, 0.2328], ["Si", 0.7804, 0.3446, 0.9071], ["O", 0.6235, 0.8078, 0.5367], ["Y", 0.8996, 0.6976, 0.1667], ["O", 0.0104, 0.4443, 0.1656], ["Si", 0.1384, 0.5111, 0.1989], ["O", 0.1457, 0.0801, 0.1544], ["O", 0.4961, 0.85, 0.0404], ["Si", 0.5527, 0.8007, 0.4167], ["O", 0.1813, 0.3782, 0.2652], ["Y", 0.4901, 0.9136, 0.6538], ["O", 0.7177, 0.131, 0.0364], ["O", 0.6726, 0.1994, 0.4771], ["Si", 0.8465, 0.5866, 0.8692], ["Si", 0.9453, 0.1965, 0.7626], ["O", 0.2731, 0.1759, 0.6353], ["Y", 0.1693, 0.1583, 0.3389], ["O", 0.3997, 0.5661, 0.9621], ["O", 0.0472, 0.867, 0.1456], ["O", 0.9113, 0.2381, 0.637], ["O", 0.6461, 0.3254, 0.9043], ["O", 0.2696, 0.5195, 0.1389], ["Y", 0.4429, 0.7304, 0.9132], ["O", 0.2916, 0.94, 0.0746], ["O", 0.3445, 0.9664, 0.7684], ["Y", 0.3365, 0.6327, 0.3111], ["O", 0.3298, 0.1635, 0.0472], ["O", 0.0697, 0.2493, 0.7981], ["Y", 0.8674, 0.5255, 0.3927], ["O", 0.2512, 0.3742, 0.8283], ["O", 0.8679, 0.2788, 0.419], ["O", 0.3187, 0.7828, 0.6721], ["O", 0.3972, 0.4565, 0.3449], ["O", 0.1226, 0.8944, 0.7303], ["Si", 0.2483, 0.8657, 0.7685], ["Y", 0.9534, 0.9157, 0.661], ["O", 0.847, 0.365, 0.0272], ["O", 0.0704, 0.4606, 0.7278], ["Si", 0.3497, 0.4409, 0.7485], ["Si", 0.937, 0.1968, 0.5078], ["O", 0.9096, 0.5723, 0.9944], ["Si", 0.7321, 0.2765, 0.3804], ["Si", 0.7397, 0.7252, 0.5592], ["Y", 0.6112, 0.5497, 0.3026], ["O", 0.4214, 0.3673, 0.0705], ["O", 0.9768, 0.5678, 0.5485], ["O", 0.4646, 0.2351, 0.5287], ["O", 0.4621, 0.202, 0.8352], ["Si", 0.2353, 0.0631, 0.0482], ["O", 0.6184, 0.275, 0.688], ["O", 0.7959, 0.8787, 0.8051], ["Si", 0.4131, 0.2429, 0.1257], ["Si", 0.5496, 0.3004, 0.8066], ["O", 0.5325, 0.1837, 0.1434], ["O", 0.8503, 0.8014, 0.5668], ["O", 0.3343, 0.391, 0.6229], ["Si", 0.2667, 0.6564, 0.6375], ["Si", 0.3381, 0.9147, 0.3685], ["O", 0.8274, 0.9178, 0.344], ["Si", 0.1117, 0.3779, 0.8272], ["Si", 0.0256, 0.0011, 0.1618], ["O", 0.4856, 0.5642, 0.1684], ["O", 0.5738, 0.063, 0.6265], ["O", 0.8068, 0.4599, 0.8333], ["O", 0.9368, 0.6305, 0.7737], ["O", 0.0278, 0.8926, 0.4718], ["O", 0.7477, 0.6791, 0.8967], ["O", 0.9382, 0.0622, 0.7796], ["O", 0.4487, 0.8883, 0.4582], ["Si", 0.938, 0.9689, 0.4036], ["Si", 0.3066, 0.3609, 0.3235], ["O", 0.4184, 0.9216, 0.2534], ["O", 0.066, 0.1976, 0.4765], ["O", 0.0584, 0.4117, 0.9488], ["O", 0.8956, 0.0609, 0.5026], ["O", 0.4763, 0.4188, 0.7935], ["Si", 0.3972, 0.5042, 0.0825], ["O", 0.7858, 0.8461, 0.1374], ["Si", 0.0218, 0.5783, 0.6756], ["Si", 0.3356, 0.2679, 0.5604], ["O", 0.1769, 0.0597, 0.9284], ["Si", 0.729, 0.9034, 0.2465], ["O", 0.941, 0.0481, 0.0701], ["Si", 0.7099, 0.7712, 0.7966], ["O", 0.1553, 0.5807, 0.3184], ["O", 0.6987, 0.4079, 0.3827], ["O", 0.1288, 0.6676, 0.6651], ["O", 0.7219, 0.227, 0.2525], ["Si", 0.6627, 0.1421, 0.1596], ["O", 0.2613, 0.7892, 0.8847], ["O", 0.8455, 0.2352, 0.8516], ["Y", 0.292, 0.1466, 0.8099], ["O", 0.5004, 0.6788, 0.3909], ["O", 0.9525, 0.6779, 0.3359], ["O", 0.3316, 0.7447, 0.1435], ["O", 0.2732, 0.6303, 0.5071], ["Y", 0.0952, 0.7121, 0.4405], ["O", 0.0043, 0.0362, 0.2979], ["O", 0.2718, 0.291, 0.4394], ["Si", 0.9586, 0.4463, 0.039], ["O", 0.6339, 0.8246, 0.3101], ["O", 0.3252, 0.576, 0.7347], ["Si", 0.5833, 0.191, 0.5821], ["O", 0.7165, 0.6841, 0.6889], ["O", 0.3505, 0.2487, 0.2493], ["O", 0.2555, 0.8063, 0.3633], ["Y", 0.8245, 0.0275, 0.9401], ["O", 0.7314, 0.6251, 0.4677], ["O", 0.2781, 0.0304, 0.397], ["Y", 0.1746, 0.7689, 0.0541], ["O", 0.5757, 0.8093, 0.7986]]}, "structure_after_r2scan": {"lattice_angstrom": [[11.697, -0.095, -0.029], [-0.095, 11.94, 0.001], [-0.029, 0.001, 11.67]], "sites_fractional": [["O", 0.6676, 0.0203, 0.2216], ["Si", 0.4029, 0.8779, 0.1308], ["O", 0.0925, 0.6299, 0.1183], ["O", 0.7746, 0.5766, 0.2328], ["Si", 0.78, 0.3458, 0.9051], ["O", 0.6277, 0.8073, 0.538], ["Y", 0.8957, 0.6971, 0.1641], ["O", 0.0081, 0.4506, 0.1679], ["Si", 0.1393, 0.5143, 0.1981], ["O", 0.1411, 0.08, 0.1529], ["O", 0.5042, 0.8701, 0.0425], ["Si", 0.5527, 0.7983, 0.4192], ["O", 0.1815, 0.3833, 0.2602], ["Y", 0.4937, 0.9106, 0.658], ["O", 0.7115, 0.1321, 0.0321], ["O", 0.6672, 0.1996, 0.4744], ["Si", 0.8467, 0.5857, 0.8689], ["Si", 0.9436, 0.1985, 0.7603], ["O", 0.2641, 0.1814, 0.637], ["Y", 0.1732, 0.1491, 0.3405], ["O", 0.4079, 0.5625, 0.96], ["O", 0.0448, 0.8683, 0.1412], ["O", 0.9113, 0.237, 0.6323], ["O", 0.6449, 0.3266, 0.9059], ["O", 0.2724, 0.5244, 0.1369], ["Y", 0.4502, 0.732, 0.9325], ["O", 0.2923, 0.9472, 0.0788], ["O", 0.3468, 0.9675, 0.7671], ["Y", 0.3385, 0.633, 0.3091], ["O", 0.3207, 0.1699, 0.0419], ["O", 0.0678, 0.2523, 0.7999], ["Y", 0.8699, 0.5279, 0.3912], ["O", 0.2521, 0.3792, 0.8285], ["O", 0.8673, 0.2666, 0.4115], ["O", 0.3216, 0.7836, 0.6732], ["O", 0.3977, 0.4553, 0.3429], ["O", 0.1251, 0.8895, 0.7352], ["Si", 0.2531, 0.864, 0.7709], ["Y", 0.9567, 0.9155, 0.6648], ["O", 0.8478, 0.3648, 0.0264], ["O", 0.0675, 0.4605, 0.7277], ["Si", 0.3518, 0.4428, 0.7469], ["Si", 0.9364, 0.1905, 0.504], ["O", 0.9101, 0.5707, 0.9948], ["Si", 0.7306, 0.2744, 0.3776], ["Si", 0.7418, 0.7237, 0.5606], ["Y", 0.6105, 0.5458, 0.3092], ["O", 0.4238, 0.3681, 0.0753], ["O", 0.9782, 0.57, 0.5484], ["O", 0.4597, 0.2329, 0.5322], ["O", 0.4603, 0.2036, 0.836], ["Si", 0.2312, 0.0642, 0.0466], ["O", 0.6194, 0.2722, 0.6881], ["O", 0.7973, 0.8762, 0.8066], ["Si", 0.4092, 0.2426, 0.1239], ["Si", 0.5492, 0.3007, 0.8058], ["O", 0.5232, 0.1738, 0.1406], ["O", 0.8547, 0.7981, 0.5707], ["O", 0.333, 0.3929, 0.6203], ["Si", 0.2711, 0.6574, 0.6384], ["Si", 0.3389, 0.9128, 0.3711], ["O", 0.8248, 0.9116, 0.3463], ["Si", 0.1122, 0.3798, 0.8275], ["Si", 0.0206, 0.9995, 0.1598], ["O", 0.4886, 0.5669, 0.1696], ["O", 0.5728, 0.0623, 0.6267], ["O", 0.8058, 0.4608, 0.8313], ["O", 0.9386, 0.6311, 0.7747], ["O", 0.0295, 0.8919, 0.4725], ["O", 0.7502, 0.6776, 0.8996], ["O", 0.936, 0.0655, 0.7776], ["O", 0.4476, 0.8817, 0.4622], ["Si", 0.937, 0.9644, 0.4047], ["Si", 0.3042, 0.3611, 0.3214], ["O", 0.4197, 0.9281, 0.2571], ["O", 0.0664, 0.1928, 0.4732], ["O", 0.0615, 0.4143, 0.9511], ["O", 0.8949, 0.0559, 0.5032], ["O", 0.4791, 0.4175, 0.7894], ["Si", 0.4006, 0.5038, 0.0825], ["O", 0.7821, 0.8419, 0.1377], ["Si", 0.0237, 0.5786, 0.6769], ["Si", 0.3312, 0.2699, 0.5613], ["O", 0.1732, 0.0536, 0.9256], ["Si", 0.7266, 0.9021, 0.2456], ["O", 0.9332, 0.0461, 0.0698], ["Si", 0.7109, 0.7684, 0.7996], ["O", 0.1566, 0.5815, 0.3195], ["O", 0.7053, 0.4057, 0.3839], ["O", 0.1333, 0.6656, 0.6698], ["O", 0.7115, 0.2298, 0.2479], ["Si", 0.6568, 0.1396, 0.1565], ["O", 0.2702, 0.7903, 0.8885], ["O", 0.8428, 0.2388, 0.847], ["Y", 0.2912, 0.143, 0.8095], ["O", 0.5015, 0.6763, 0.395], ["O", 0.9539, 0.6799, 0.3337], ["O", 0.3434, 0.7517, 0.133], ["O", 0.276, 0.6355, 0.5062], ["Y", 0.097, 0.7142, 0.44], ["O", 0.0017, 0.0317, 0.2974], ["O", 0.2689, 0.2909, 0.4376], ["Si", 0.9592, 0.4475, 0.0391], ["O", 0.6273, 0.8269, 0.3085], ["O", 0.3312, 0.5762, 0.7323], ["Si", 0.5804, 0.1893, 0.5823], ["O", 0.7151, 0.6826, 0.6909], ["O", 0.3455, 0.2478, 0.2483], ["O", 0.2554, 0.8056, 0.3554], ["Y", 0.8176, 0.03, 0.9355], ["O", 0.7321, 0.6252, 0.4679], ["O", 0.2786, 0.0249, 0.4057], ["Y", 0.1758, 0.7728, 0.0547], ["O", 0.5767, 0.8058, 0.805]]}, "run_times": ["r²SCAN and HSE06 on the channel's crystal in our DFT code (8 atoms): 279 s on 16 vCPUs (AMD EPYC).", "melt, quench and vibrations of the glass with PET-MAD, 6 runs (114 atoms): 1,018 to 1,078 s each on 4 vCPUs (Intel Xeon).", "r²SCAN relaxation of the glass in our DFT code, 6 runs (114 atoms): 362 to 572 s each on 16 vCPUs (AMD EPYC, Intel Xeon).", "levels of the glass in our DFT code, once with HSE06 and twice with dielectric-dependent PBE0, 6 runs (114 atoms): 192 to 746 s each on 16 vCPUs (AMD EPYC, Intel Xeon).", "melt and quench of the insulator on the channel with PET-MAD, 10 runs (251 atoms): 561 to 1,678 s each on 16 vCPUs (AMD EPYC, Intel Xeon).", "r²SCAN relaxation of the stack in our DFT code, 10 runs (251 atoms): 242 to 694 s each on 16 vCPUs (AMD EPYC, Intel Xeon)."]}